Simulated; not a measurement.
{"material": "amorphous SiO₂/largely crystalline HfO₂ with an oxide layer of 75% Lu and 25% Ti", "family": "dipole layers between amorphous silica and largely crystalline hafnia", "design": {"dopant": "Lu", "codopant": "Ti", "share": 25}, "added_cations_1e14_per_cm2": {"Lu": 5.44, "Ti": 1.81}, "method": "Learned potentials made this structure. NEP89 quenched the two films, and PET-MAD relaxed them, and then, with every mass set to 25 u, melted the middle of the stack at 5000 K, held it at 3200 K for 4.5 ps, cooled it to 1400 K in 9 ps and then to 100 K, and relaxed it. r²SCAN at 500 eV (PAW, Γ point, dipole correction) then relaxed it for up to 12 steps, towards 0.12 eV/Å. Atoms tagged 0 stayed where the potentials put them, and those tagged 2 moved as one body. The undoped stacks' and crystalline oxides' values were calculated beforehand in the DFT code, with the same PAW files. A threshold shift is the vacuum step of a blank, which is the same stack with a layer of HfO₂, less this stack's.", "check_against_measurements": "This method missed its check: for six elements, differences between mean shifts were 0.32 V off, where 0.25 was allowed and predicting no change gives 0.44. That supports a large change's direction, and not its size. The other quantities are unchecked. No measured shift was compared for Lu. Measured with Ti alone, in other stacks: about +0.25 V for 1 nm of its oxide (Maeng et al., Applied Physics Letters 96, 082905, 2010).", "limits": "There is no silicon channel, gate metal or fixed charge, and the layer was put at the interface by hand. The potentials have no explicit long-range electrostatics. PET-MAD's energies favour large dipoles more than r²SCAN's do, so it probably exaggerates differences between layers. The slab's free faces can set its gap. The melt's height is fixed by an assumed volume for each oxide, which the added thickness mostly repeats.", "note": "This is one small glass. Its step scatters from glass to glass by 0.6 to 1.2 V, depending on the layer, so only the mean of many is a prediction. A state's shares are as the DFT code divides it among the atoms, and another division would give other shares.", "zero_of_the_shifts": "The blank only adds HfO₂ to HfO₂, which should shift nothing, yet its vacuum step lies 0.26 ± 0.05 V from that of the stack with no layer, for an unknown cause. So the zero of these shifts is unsure by about that much, and those from the blank were mostly more negative than the measured ones. This layer's mean shift is negative from the blank and positive from the stack with no layer, so the calculation doesn't show which way it moves a threshold.", "threshold_shift_of_all_cells_V": {"mean": -0.221, "standard_error": 0.071, "cells": 128, "mean_from_the_stack_with_no_layer": 0.044}, "r2SCAN": {"vacuum_step_hafnia_less_silica_eV": -1.12, "slab_gap_eV": 3.647, "highest_filled_state_shares": {"Si": 0.0, "O": 0.94, "Hf": 0.03, "Lu": 0.03, "Ti": 0.0}, "lowest_empty_state_shares": {"Si": 0.01, "O": 0.19, "Hf": 0.03, "Lu": 0.01, "Ti": 0.76}, "threshold_shift_V": -0.496, "largest_force_left_eV_per_angstrom": 0.271, "dopants": {"Lu": {"effective_coordination_number": 5.55, "oxygen_bond_angstrom": 2.214, "share_of_its_oxygens_on_Si": 0.4, "share_of_its_oxygens_on_Hf": 0.68}, "Ti": {"effective_coordination_number": 4.05, "oxygen_bond_angstrom": 1.833, "share_of_its_oxygens_on_Si": 0.25, "share_of_its_oxygens_on_Hf": 0.5}}, "Si_O_Si_bridges": 42, "oxygens_on_one_Si": 12, "O_O_bonds": 0}, "structure_from_the_learned_potentials": {"cell_angstrom": [10.5, 10.5, 29.0], "elements": "Si O Si O O O O O O Si O O O O Si Si O Si O Si O O O O Si O Si Si O O Si O O Si Si Si O O O Si O Si O O O Si Si Si Si O O O O O O O O O O O Si Si O O Si O O Si O O O O Hf O O O O O O O O O O O Hf Hf Hf O Hf O O O O O Hf Hf O O Hf O Hf O O O Hf O O O O Hf Hf O O Hf O O O O Hf Hf O O Hf Hf O O Hf O O Hf O O O Hf Hf O O O Hf O Hf O Hf O O Lu Lu Lu Ti O O Lu O O O O Lu O O Ti O O O Lu O", "tags": "111010101100101011100001100001100000100110101101111001101110001000011100111121222112111212221112212122221211222122212111211211122111122112212222111111111111111111111", "positions_angstrom": [[6.821, 8.953, 11.024], [0.174, 0.827, 10.453], [2.939, 8.029, 11.674], [9.895, 1.526, 6.299], [6.075, 1.647, 11.977], [2.95, 8.216, 5.577], [3.106, 9.114, 12.842], [3.954, 6.67, 9.001], [0.114, 7.657, 14.973], [1.999, 2.808, 12.224], [7.539, 0.433, 5.53], [5.524, 9.154, 5.502], [1.402, 7.422, 11.904], [8.316, 4.594, 7.942], [10.252, 0.87, 12.038], [4.426, 3.384, 8.824], [5.092, 3.963, 12.77], [7.27, 4.282, 9.172], [1.87, 2.737, 10.582], [0.412, 2.685, 6.842], [1.203, 8.597, 7.488], [1.874, 0.763, 8.466], [1.94, 2.366, 6.425], [7.412, 5.454, 10.305], [8.199, 6.23, 11.507], [10.326, 4.081, 6.277], [7.068, 9.426, 5.972], [8.041, 10.284, 8.571], [0.317, 2.795, 8.47], [5.647, 8.415, 10.053], [1.782, 0.675, 16.217], [9.375, 7.399, 7.522], [2.1, 6.208, 7.071], [9.219, 7.242, 5.905], [4.06, 9.236, 6.231], [2.875, 1.327, 7.276], [0.681, 2.043, 12.754], [3.12, 4.274, 8.496], [8.546, 5.795, 5.58], [7.563, 2.318, 11.56], [2.768, 6.681, 14.568], [1.636, 7.568, 6.298], [7.95, 7.817, 11.233], [5.764, 4.244, 8.471], [7.515, 2.891, 10.03], [4.797, 2.661, 11.908], [8.265, 1.59, 6.407], [4.285, 8.223, 9.231], [0.525, 6.81, 10.648], [4.528, 3.005, 10.375], [7.544, 10.123, 10.107], [0.289, 7.352, 5.372], [3.415, 0.221, 6.232], [9.822, 5.965, 11.322], [3.093, 8.746, 10.226], [9.588, 9.929, 8.236], [2.188, 4.282, 12.922], [2.897, 10.495, 15.199], [10.494, 10.035, 12.847], [7.849, 1.303, 7.986], [10.303, 8.498, 8.285], [2.657, 5.803, 8.546], [1.485, 5.947, 9.678], [7.112, 9.356, 7.604], [8.732, 4.411, 6.398], [4.313, 8.902, 7.782], [8.168, 8.371, 5.37], [1.066, 1.779, 9.506], [1.132, 2.035, 15.786], [10.463, 8.061, 9.818], [4.19, 2.051, 7.922], [7.878, 3.098, 5.906], [4.002, 5.511, 13.308], [6.348, 0.664, 17.74], [7.735, 7.661, 18.474], [8.962, 4.77, 17.724], [0.782, 4.352, 23.629], [4.202, 1.12, 19.865], [4.283, 4.353, 23.629], [0.783, 9.602, 23.629], [9.535, 1.943, 21.62], [0.868, 0.686, 19.989], [0.954, 4.831, 16.374], [7.783, 9.6, 23.628], [6.193, 1.692, 19.47], [5.876, 7.385, 19.394], [9.652, 8.629, 16.547], [4.284, 9.601, 23.629], [4.214, 6.838, 16.025], [6.034, 9.918, 21.809], [6.032, 1.945, 21.62], [9.534, 9.918, 21.808], [5.607, 0.846, 15.266], [9.069, 1.292, 17.293], [1.376, 5.606, 18.088], [2.533, 8.451, 23.2], [4.28, 7.161, 23.567], [2.624, 3.897, 18.761], [9.534, 3.201, 23.202], [8.158, 2.504, 15.067], [4.284, 5.786, 22.099], [7.786, 4.352, 23.63], [7.786, 7.16, 23.57], [4.285, 1.911, 23.576], [9.43, 7.52, 19.48], [2.533, 4.67, 21.811], [10.486, 7.149, 17.798], [8.175, 9.634, 15.468], [9.534, 4.665, 21.807], [6.034, 3.201, 23.202], [9.534, 8.45, 23.2], [8.015, 2.698, 19.527], [0.784, 7.159, 23.573], [4.285, 0.539, 22.104], [2.528, 7.197, 21.615], [5.073, 8.714, 15.48], [0.784, 1.91, 23.575], [0.676, 9.945, 16.15], [7.451, 0.907, 16.022], [9.455, 0.938, 19.207], [2.535, 1.948, 21.621], [4.863, 8.777, 18.603], [9.26, 4.16, 19.628], [2.534, 3.203, 23.204], [0.171, 2.884, 18.856], [0.336, 5.745, 19.893], [2.348, 1.926, 19.413], [6.035, 4.669, 21.811], [6.034, 7.194, 21.617], [4.407, 4.714, 18.161], [9.682, 9.402, 18.654], [4.16, 4.845, 16.166], [8.006, 5.81, 20.04], [7.785, 0.536, 22.102], [0.783, 5.788, 22.099], [5.775, 6.296, 17.583], [5.4, 6.456, 14.324], [7.784, 1.91, 23.571], [0.785, 0.538, 22.102], [7.72, 0.324, 20.056], [7.786, 5.785, 22.1], [9.537, 7.194, 21.617], [6.034, 8.451, 23.199], [2.535, 9.922, 21.812], [7.064, 4.819, 15.713], [7.014, 7.866, 14.261], [9.978, 3.129, 16.381], [0.825, 5.708, 14.488], [7.966, 4.198, 14.184], [8.677, 1.245, 11.983], [2.613, 0.81, 17.645], [4.661, 10.337, 13.749], [6.271, 9.272, 12.543], [2.958, 6.643, 17.667], [5.613, 3.284, 18.49], [7.804, 3.596, 12.471], [4.582, 10.21, 17.071], [3.916, 6.754, 11.817], [3.442, 1.928, 12.523], [7.601, 5.871, 17.026], [8.226, 7.139, 15.922], [7.82, 6.09, 13.086], [9.673, 4.439, 14.509], [1.325, 9.149, 14.115], [4.586, 5.885, 19.886]]}, "structure_after_r2SCAN": {"cell_angstrom": [10.5, 10.5, 29.0], "elements": "Si O Si O O O O O O Si O O O O Si Si O Si O Si O O O O Si O Si Si O O Si O O Si Si Si O O O Si O Si O O O Si Si Si Si O O O O O O O O O O O Si Si O O Si O O Si O O O O Hf O O O O O O O O O O O Hf Hf Hf O Hf O O O O O Hf Hf O O Hf O Hf O O O Hf O O O O Hf Hf O O Hf O O O O Hf Hf O O Hf Hf O O Hf O O Hf O O O Hf Hf O O O Hf O Hf O Hf O O Lu Lu Lu Ti O O Lu O O O O Lu O O Ti O O O Lu O", "tags": "111010101100101011100001100001100000100110101101111001101110001000011100111121222112111212221112212122221211222122212111211211122111122112212222111111111111111111111", "positions_angstrom": [[6.805, 9.0, 10.939], [0.13, 0.851, 10.4], [2.99, 7.934, 11.701], [9.895, 1.526, 6.299], [6.073, 1.751, 11.948], [2.95, 8.216, 5.577], [3.108, 9.187, 12.693], [3.954, 6.67, 9.001], [-0.129, 7.718, 14.704], [1.987, 2.85, 12.184], [7.539, 0.433, 5.53], [5.524, 9.154, 5.502], [1.408, 7.37, 11.92], [8.316, 4.594, 7.942], [10.24, 0.887, 11.986], [4.426, 3.384, 8.824], [5.146, 4.04, 12.894], [7.261, 4.292, 9.146], [1.9, 2.73, 10.545], [0.412, 2.685, 6.842], [1.203, 8.597, 7.488], [1.874, 0.763, 8.466], [1.94, 2.366, 6.425], [7.396, 5.502, 10.226], [8.146, 6.291, 11.428], [10.326, 4.081, 6.277], [7.068, 9.426, 5.972], [8.041, 10.284, 8.571], [0.317, 2.795, 8.47], [5.661, 8.412, 9.981], [1.593, 0.815, 15.887], [9.375, 7.399, 7.522], [2.1, 6.208, 7.071], [9.219, 7.242, 5.905], [4.06, 9.236, 6.231], [2.875, 1.327, 7.276], [0.657, 2.084, 12.668], [3.12, 4.274, 8.496], [8.546, 5.795, 5.58], [7.577, 2.348, 11.481], [2.591, 7.056, 14.531], [1.636, 7.568, 6.298], [7.949, 7.886, 11.15], [5.764, 4.244, 8.471], [7.51, 2.879, 9.944], [4.826, 2.812, 11.933], [8.265, 1.59, 6.407], [4.275, 8.212, 9.219], [0.521, 6.814, 10.644], [4.541, 3.139, 10.405], [7.519, 10.197, 10.088], [0.289, 7.352, 5.372], [3.415, 0.221, 6.232], [9.784, 6.016, 11.341], [3.082, 8.649, 10.229], [9.588, 9.929, 8.236], [2.157, 4.318, 12.89], [2.763, 10.672, 14.922], [10.52, 10.04, 12.746], [7.849, 1.303, 7.986], [10.303, 8.498, 8.285], [2.657, 5.803, 8.546], [1.467, 5.94, 9.668], [7.112, 9.356, 7.604], [8.732, 4.411, 6.398], [4.313, 8.902, 7.782], [8.168, 8.371, 5.37], [1.067, 1.782, 9.494], [0.956, 2.162, 15.423], [10.474, 8.073, 9.818], [4.19, 2.051, 7.922], [7.878, 3.098, 5.906], [3.979, 5.459, 13.66], [6.226, 0.726, 17.436], [7.329, 7.94, 18.455], [8.863, 4.853, 17.398], [0.544, 4.447, 23.253], [3.992, 1.158, 19.496], [4.045, 4.448, 23.253], [0.545, 9.697, 23.253], [9.297, 2.038, 21.244], [0.65, 0.753, 19.627], [0.825, 4.931, 16.027], [7.545, 9.696, 23.252], [5.966, 1.828, 19.107], [5.467, 7.547, 19.022], [9.503, 8.752, 16.221], [4.047, 9.696, 23.253], [4.098, 7.32, 15.955], [5.796, 10.013, 21.433], [5.794, 2.04, 21.244], [9.297, 10.013, 21.432], [5.459, 1.14, 14.986], [8.923, 1.409, 16.955], [1.11, 5.711, 17.761], [2.295, 8.546, 22.824], [4.042, 7.256, 23.191], [2.38, 3.994, 18.401], [9.296, 3.296, 22.826], [8.041, 2.621, 14.767], [4.046, 5.881, 21.723], [7.548, 4.447, 23.254], [7.548, 7.254, 23.194], [4.047, 2.006, 23.2], [9.144, 7.65, 19.172], [2.295, 4.765, 21.435], [10.204, 7.248, 17.504], [8.015, 9.756, 15.153], [9.296, 4.76, 21.431], [5.796, 3.296, 22.826], [9.296, 8.545, 22.824], [7.762, 2.838, 19.126], [0.546, 7.254, 23.197], [4.047, 0.634, 21.728], [2.29, 7.292, 21.239], [4.937, 9.049, 15.138], [0.546, 2.006, 23.199], [0.571, 10.024, 15.891], [7.312, 1.034, 15.71], [9.241, 1.023, 18.861], [2.298, 2.043, 21.245], [4.406, 8.677, 17.778], [9.08, 4.228, 19.311], [2.296, 3.298, 22.828], [-0.001, 2.948, 18.556], [0.125, 5.831, 19.583], [2.106, 2.042, 19.07], [5.797, 4.764, 21.435], [5.797, 7.289, 21.241], [4.119, 4.81, 17.737], [9.433, 9.506, 18.287], [3.89, 5.056, 15.7], [7.814, 5.849, 19.64], [7.547, 0.631, 21.726], [0.545, 5.883, 21.723], [5.566, 6.357, 17.315], [5.324, 6.702, 14.406], [7.546, 2.005, 23.195], [0.547, 0.633, 21.726], [7.498, 0.459, 19.705], [7.548, 5.88, 21.724], [9.299, 7.289, 21.241], [5.796, 8.546, 22.823], [2.297, 10.017, 21.436], [6.858, 4.825, 15.539], [6.879, 8.053, 14.092], [9.824, 3.257, 16.047], [0.718, 5.832, 14.139], [7.79, 4.336, 13.957], [8.66, 1.274, 11.964], [2.402, 0.998, 17.314], [4.573, 10.557, 13.45], [6.215, 9.397, 12.399], [2.745, 6.643, 17.421], [5.274, 3.316, 18.022], [7.861, 3.709, 12.251], [4.384, 10.553, 16.681], [3.916, 6.677, 12.003], [3.465, 2.028, 12.495], [7.397, 5.889, 16.799], [7.959, 7.284, 15.842], [7.613, 6.179, 12.959], [9.467, 4.68, 14.316], [1.364, 9.074, 13.981], [4.35, 5.932, 19.526]]}, "run_times": ["melt and quench of 2 cells with the learned potential PET-MAD, 64 runs (165 atoms): 2,186 to 5,502 s each on 4 vCPUs (AMD EPYC, Intel Xeon).", "r²SCAN relaxation, 128 runs (165 atoms): 105 to 862 s each on 16 vCPUs (AMD EPYC, Intel Xeon).", "HSE06 single point, 4 runs (165 atoms): 472 to 562 s each on 16 vCPUs (AMD EPYC)."]}